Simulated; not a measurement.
{"fragment": "CCF3", "formula": "C2F3", "face": "Ir(100)", "about": "Part of a network of reactions for the thermal atomic layer deposition of Ir on itself. The slab was cut from the crystal at rev-vdW-DF2's lattice (a = 3.859 Å), and is 7.7 Å thick, with its lowest 60% of atoms held. In rev-vdW-DF2 its surface energy is 22% above that of the lowest face that was tried, (111). In rev-vdW-DF2's tests of this slab with Cl, CO and an adatom, a finer k-mesh than the energies' moved an energy of adsorption by up to 0.009 eV (0.5%), a wider cell (where the site was the same) by 0.02 eV (0.9%), and more held layers by 0.06 eV (3.3%), where the percentages are of those energies' mean size. This face is as it was cut. A real clean Ir(100) takes on a denser, nearly hexagonal top layer, which many adsorbates undo, and which wasn't calculated.", "method": "Plane-wave PAW DFT. rev-vdW-DF2 made the structures and vibrations, from starts that learned potentials proposed, and r²SCAN+rVV10, optB88-vdW and RPBE are single points on those structures. optB88-vdW is close kin to rev-vdW-DF2, so their agreement shows little, and RPBE has no dispersion, so it binds large fragments too weakly. A star marks what is adsorbed. Each fragment is alone in its cell on a clean face, where a film that grows is crowded and rough. Energies are electronic, with no zero-point energy unless they say so. The slab is Ir80, with its lowest 48 atoms held, in a cell of 1.19 nm² by 25 Å, with a dipole correction. Its k-mesh is 2×2 shifted for structures and 3×3 shifted for energies, which are extrapolated from a Gaussian smearing of 0.2 eV. Each energy had a search for lower electronic states. rev-vdW-DF2's also tested for a magnet, and the other methods have spin only where it found one. Free molecules and solids were relaxed in rev-vdW-DF2 too, in cells and meshes of their own, and each method has one cutoff for them and the slab. Atoms count as bonded within 1.22 times the sum of their covalent radii plus 0.1 Å, and hollows of different stacking aren't told apart. Wavenumbers are with the slab held still, so by the reduced mass the stretch of a bond to one of its atoms is too low, by up to about half where that atom is much the lighter.", "search": "The learned potential PET-MAD relaxed 112 starts, which were made by docking it at random sites. It then tried 96 changes to the lowest. Another learned potential relaxed 144 more starts. DFT relaxed 2 of the proposed structures.", "known_errors": ["Against 9 binding energies of H, O and small molecules on Ru, Rh and Ir, derived from measurements, the mean absolute error was 0.33 eV (29% of the mean size) in rev-vdW-DF2, 0.49 (43%) in r²SCAN+rVV10, 0.33 (29%) in optB88-vdW and 0.29 (25%) in RPBE. In rev-vdW-DF2, all of them were too strong. RPBE's error is mostly that of NH₃ and two alkanes, which it binds too weakly or not at all. In rev-vdW-DF2, 7 differences between them of over 0.2 eV (0.61 on average) were 25% off, and 100% had the right sign. So rev-vdW-DF2 missed our pass mark (0.2 eV and 25%, with differences under 50% off and 85% right in sign). Trends between faces are barely tested. No measured case had a halogen, a precursor or a large ligand, or was on Mo or a compound.", "A random 75 early fragments were searched again, about three times as hard and from another seed. In rev-vdW-DF2 that found a state over 0.1 eV lower (3% of a mean formation energy) in 6 of them, by at most 0.8 eV. The larger ones among them had had about 50 to 65 starts on PET-MAD, where later ones have 112."], "first_starts_that_became_something_else_on_PET-MAD": {"CCF* + 2 F*": 4}, "formation_energy_eV": {"reaction": "2 CH4(g) + 3 HF(g) → CCF3* + 5.5 H2(g)", "rev-vdW-DF2": 2.59, "r²SCAN+rVV10": 2.59, "optB88-vdW": 2.58, "RPBE": 3.76, "range": "1.18 eV, 41% of their mean size (0.01 eV without RPBE)", "signs": "agree"}, "in_rev-vdW-DF2": {"bonded": "C to 4 Ir", "bonds_to_the_slab_Å": {"C1–Ir(s)": [2.15, 2.17, 2.17, 2.18]}, "own_bonds_Å": {"C1–C2": 1.52, "C2–F3": 1.36, "C2–F4": 1.36, "C2–F5": 1.36}, "bader_charge_e": -0.58, "bader_charges_e": {"C1": -0.45, "C2": 1.74, "F3": -0.63, "F4": -0.63, "F5": -0.63}, "work_function_eV": {"clean": 5.81, "with_it": 6.09}, "d_band_centre_of_the_bonded_atoms_when_clean_eV": -2.02, "largest_move_of_a_slab_atom_Å": 0.06, "wavenumbers_cm-1": "13 64 65 188 222 223 454 454 586 586 655 863 1060 1066 1147", "structure_Å": "C1 0.00 0.00 1.08; C2 0.00 0.00 2.61; F3 -0.95 0.83 3.11; F4 1.19 0.41 3.11; F5 -0.24 -1.23 3.11; Ir(s) -1.35 1.36 0.04; Ir(s) -1.35 -1.33 0.04; Ir(s) 1.34 1.36 0.04; Ir(s) 1.34 -1.33 0.04"}, "run_times": ["a search for a fragment's poses with the learned potential PET-MAD (85 atoms): 687 s on 16 vCPUs (Intel Xeon).", "relaxations with a learned potential, and not DFT (85 atoms): 16 s on one shared H100.", "rev-vdW-DF2 relaxation of a slab, 3 runs (80 to 85 atoms): 58 to 282 s each on 16 vCPUs (AMD EPYC, Intel Xeon).", "rev-vdW-DF2 single point on a slab, with a search for lower electronic states, 3 runs (80 to 85 atoms): 29 to 1,438 s each on 16 vCPUs (AMD EPYC, Intel Xeon).", "r²SCAN+rVV10 single point on a slab, with a search for lower electronic states, 2 runs (80 to 85 atoms): 193 to 212 s each on 16 vCPUs (AMD EPYC).", "optB88-vdW single point on a slab, with a search for lower electronic states, 2 runs (80 to 85 atoms): 49 to 65 s each on 16 vCPUs (AMD EPYC).", "RPBE single point on a slab, with a search for lower electronic states, 2 runs (80 to 85 atoms): 56 to 255 s each on 16 vCPUs (AMD EPYC, Intel Xeon).", "rev-vdW-DF2 force constants of an adsorbate by finite differences in the DFT code (85 atoms): 2,027 s on 16 vCPUs (Intel Xeon)."]}